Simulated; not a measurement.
{"step": "SiCl2* → SiCl* + Cl*", "face": "NiSi(010)", "about": "Part of a network of reactions for the thermal atomic layer deposition of NiSi on itself. The slab was cut from the crystal at rev-vdW-DF2's lattice (a = 5.156, b = 3.364, c = 5.600 Å), and is 6.7 Å thick, with its lowest 40% of atoms held and Ni and Si outermost. In rev-vdW-DF2 its surface energy is 16% above that of the lowest face that was tried, (111), at chemical potentials midway between those of the film's equilibria with its two neighbouring solids. In rev-vdW-DF2's tests of this slab with Cl, CO and an adatom, a finer k-mesh than the energies' moved an energy of adsorption by up to 0.01 eV (0.9%), a wider cell (where the site was the same) by 0.05 eV (3.9%), and more held layers by 0.03 eV (2.3%), where the percentages are of those energies' mean size. Large adsorbates in the wide cell also shift the top atoms sideways, by up to 0.5 Å, which those tests don't cover. ", "method": "Plane-wave PAW DFT in our DFT code. rev-vdW-DF2 made the structures and vibrations, from starts that learned potentials proposed, and r²SCAN+rVV10, optB88-vdW and RPBE are single points on those structures. optB88-vdW is close kin to rev-vdW-DF2, so their agreement shows little, and RPBE has no dispersion, so it binds large fragments too weakly. A star marks what is adsorbed. Each fragment is alone in its cell on a clean face, where a film that grows is crowded and rough. Energies are electronic, with no zero-point energy unless they say so. The slab is Ni40Si40, with its lowest 32 atoms held, in a cell of 1.16 nm² by 22.5 Å, with a dipole correction. Its k-mesh is 2×2 shifted for structures and 3×3 shifted for energies, which are extrapolated from a Gaussian smearing of 0.2 eV. Each energy had a search for lower electronic states. rev-vdW-DF2's also tested for a magnet, and the other methods have spin only where it found one. Wavenumbers are with the slab held still, so by the reduced mass the stretch of a bond to one of its atoms is too low, by up to about half where that atom is much the lighter. Reactants and products are each at their lowest found, and apart, from runs that aren't among those timed here. Free molecules and solids were relaxed in rev-vdW-DF2 too, in cells and meshes of their own, and each method has one cutoff for them and the slab. Atoms count as bonded within 1.22 times the sum of their covalent radii plus 0.1 Å, and hollows of different stacking aren't told apart.", "search": "The learned potential PET-MAD began 18 scans and 40 guesses with the bonds half made, and refined the lowest, which it also tried at 24 other places. Another learned potential climbed from 32 copies of the lowest tops. DFT tried 4 of the lowest paths, and a lower one may exist. Moves between sites and conformers are taken to be faster than the step. One calculator jumped between all these structures, which is the likely cause of any warning on its trajectory's energy.", "known_errors": ["Against 15 barriers of small molecules on Ru, Rh, Ir and NiAl, derived from measurements (three are those of functionals that match molecular beams, one of them RPBE), the mean absolute error was 0.41 eV (46% of the mean size) in rev-vdW-DF2, 0.50 (55%) in r²SCAN+rVV10, 0.35 (39%) in optB88-vdW and 0.16 (18%) in RPBE. On average rev-vdW-DF2 put the 7 from the gas 0.56 eV (77%) too low, the 5 splittings on the surface 0.29 eV (31%) too low and the 3 recombinations 0.28 eV (22%) too high. In rev-vdW-DF2, 29 differences between them of over 0.2 eV (0.87 on average) were 58% off, and 86% had the right sign. So rev-vdW-DF2 missed our pass mark (0.2 eV and 25%, with differences under 50% off and 85% right in sign). RPBE met it. Trends between faces are barely tested. No measured case had a halogen, a precursor or a large ligand, or was on Mo or a silicide.", "A random 162 steps were searched again on PET-MAD alone, about three times as hard and from another seed. In rev-vdW-DF2 its top was over 0.1 eV lower (about 14% of a typical barrier) in 24, and that much higher in 11. Only 10 of the lower ones were converged saddles that lead to the products, and those were at most 0.5 eV lower.", "As a test of the program alone, VASP made r²SCAN+rVV10 single points on the same structures for 1099 steps of smaller fragments without spin. Its barriers differed from our DFT code's by a mean 0.004 eV (0.6% of their mean size), and by at most 0.03."], "outcome": "The top is a saddle that was converged on DFT's forces, with a negative curvature along its mode. DFT relaxations from its two sides gave the structures before and after it. Those could stop at 0.05 eV/Å, so either may be a shelf and no true minimum.", "top_above_the_reactants_eV": {"rev-vdW-DF2": 0.41, "r²SCAN+rVV10": 0.52, "optB88-vdW": 0.41, "RPBE": 0.43, "range": "0.11 eV, 25% of their mean size (0.11 eV without RPBE)"}, "top_above_the_free_molecule_eV": {"rev-vdW-DF2": -2.24, "r²SCAN+rVV10": -2.67, "optB88-vdW": -2.2, "RPBE": -1.48, "range": "1.19 eV, 55% of their mean size (0.47 eV without RPBE)", "signs": "agree"}, "reaction_energy_eV": {"rev-vdW-DF2": -0.34, "r²SCAN+rVV10": -0.32, "optB88-vdW": -0.3, "RPBE": -0.4, "range": "0.10 eV, 29% of their mean size (0.04 eV without RPBE)", "signs": "agree"}, "rates": {"about": "By transition-state theory, at kT/h over the highest in free energy of the top and the two sides, with no tunnelling, diffusion or count of equivalent paths. Where two fragments meet, a constant is per site, and is to be multiplied by both coverages. The adsorbate's atoms vibrate harmonically on a rigid slab, with imaginary modes and those under 50 cm⁻¹ raised to that, which understates the entropy of what is loosely bound.", "°C": [200, 300, 400], "forward": {"rev-vdW-DF2_zero_point_change_to_the_top_eV": -0.02, "rev-vdW-DF2_prefactor_over_the_top_at_300_°C_per_s": "3.3e+12", "log10_rate_constant_per_s": {"rev-vdW-DF2": [8.3, 9.1, 9.6], "r²SCAN+rVV10": [7.1, 8.1, 8.8], "optB88-vdW": [8.3, 9.1, 9.6], "RPBE": [8.1, 8.9, 9.4], "range": [1.2, 1.0, 0.8], "range_without_RPBE": [1.2, 1.0, 0.8]}}, "backward": {"rev-vdW-DF2_zero_point_change_to_the_top_eV": 0.0, "rev-vdW-DF2_prefactor_over_the_top_at_300_°C_per_s": "1.5e+12", "log10_rate_constant_per_s": {"rev-vdW-DF2": [4.2, 5.6, 6.6], "r²SCAN+rVV10": [3.2, 4.8, 5.9], "optB88-vdW": [4.6, 6.0, 6.9], "RPBE": [3.3, 4.9, 5.9], "range": [1.4, 1.2, 1.0], "range_without_RPBE": [1.4, 1.2, 1.0]}}, "from_the_gas": {"about": "Of an ideal gas that is trapped at every collision, and then either leaves or takes this step, on 15 sites a nm².", "collisions_per_site_and_s_at_10_Pa": [8100.0, 7400.0, 6800.0], "log10_chance_per_collision": {"rev-vdW-DF2": [0.0, 0.0, 0.0], "r²SCAN+rVV10": [0.0, 0.0, 0.0], "optB88-vdW": [0.0, 0.0, 0.0], "RPBE": [0.0, 0.0, 0.0], "range": [0.0, 0.0, 0.0], "range_without_RPBE": [0.0, 0.0, 0.0]}}}, "in_rev-vdW-DF2": {"apart": {"SiCl2*": "Cl to 1 Ni; Si to 2 Si", "Cl*": "Cl to 1 Si", "SiCl*": "Si to 2 Ni and 2 Si"}, "along_the_path": {"before": {"eV_against_the_top_on_the_structures_mesh": -0.05, "parting_Si2–Cl3_Å": 2.21, "bonded": "Si to 2 Ni and 1 Si; Cl to 1 Ni"}, "top": {"eV_against_the_top_on_the_structures_mesh": 0.0, "parting_Si2–Cl3_Å": 2.3, "bonded": "Si to 2 Ni and 1 Si; Cl to 1 Si"}, "after": {"eV_against_the_top_on_the_structures_mesh": -0.38, "parting_Si2–Cl3_Å": 3.58, "bonded": "Si to 2 Ni and 1 Si; Cl to 1 Si"}}, "at_the_top": {"bonds_to_the_slab_Å": {"Si2–Ni(s)": [2.21, 2.54], "Si2–Si(s)": [2.37], "Cl3–Si(s)": [2.69]}, "own_bonds_Å": {"Cl1–Si2": 2.08, "Si2–Cl3": 2.3}, "bader_charge_e": -0.14, "bader_charges_e": {"Cl1": -0.72, "Si2": 1.23, "Cl3": -0.65}, "work_function_eV": {"clean": 5.01, "with_it": 5.21}, "d_band_centre_of_the_bonded_atoms_when_clean_eV": -1.77, "largest_move_of_a_slab_atom_Å": 1.39, "wavenumbers_cm-1": "43i 65 71 115 120 190 272 336 504", "structure_Å": "Cl1 0.00 0.00 3.23; Si2 -0.45 -0.78 1.35; Cl3 -1.43 -2.74 2.01; Si(s) -2.45 0.04 0.37; Ni(s) 0.25 1.17 -0.12; Ni(s) 1.13 -1.29 -0.10; Si(s) -3.21 -2.97 0.00"}}, "notes": ["No barrier was sought between the gas and its adsorbed state."], "notes_on_the_results": {"doubts": ["The top moves an atom of the slab by 1.39 Å, so it doesn't simply lie on the face as that was cut."]}, "run_times": ["a search for a fragment's poses with the learned potential PET-MAD (83 atoms): 280 s on 16 vCPUs (AMD EPYC).", "a search for a step's saddles with the learned potential PET-MAD (83 atoms): 666 s on 16 vCPUs (Intel Xeon).", "rev-vdW-DF2 search for a saddle and its ends in our DFT code, with the learned potential PET-MAD choosing the steps, 2 runs (83 atoms): 443 to 882 s each on 16 vCPUs (AMD EPYC, Intel Xeon).", "rev-vdW-DF2 relaxation of a slab in our DFT code (80 atoms): 40 s on 16 vCPUs (Intel Xeon).", "rev-vdW-DF2 single point on a slab in our DFT code, with a search for lower electronic states, 3 runs (80 to 83 atoms): 25 to 288 s each on 16 vCPUs (AMD EPYC, Intel Xeon).", "r²SCAN+rVV10 single point on a slab in our DFT code, with a search for lower electronic states, 2 runs (80 to 83 atoms): 179 to 243 s each on 16 vCPUs (AMD EPYC, Intel Xeon).", "optB88-vdW single point on a slab in our DFT code, with a search for lower electronic states, 2 runs (80 to 83 atoms): 48 to 62 s each on 16 vCPUs (Intel Xeon).", "RPBE single point on a slab in our DFT code, with a search for lower electronic states, 2 runs (80 to 83 atoms): 28 to 50 s each on 16 vCPUs (AMD EPYC).", "searches for saddles and their ends with a learned potential, and not DFT (83 atoms): 16 s on one shared H100.", "rev-vdW-DF2 force constants of an adsorbate by finite differences in our DFT code (83 atoms): 181 s on 16 vCPUs (AMD EPYC)."]}